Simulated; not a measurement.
{"formula": "CaAl2SiO6", "space_group": "Cc", "property": "point defect", "of": {"defect": "B on Si's site"}, "method": {"name": "HSE06 supercell at one k-point, with the atoms held where r²SCAN left them after a search in PBEsol, and corrected for its size", "program": "VASP 6.6.1, with our DFT code for the band gap and the permittivities, and pydefect 0.10.1 for the correction"}, "notes": ["Charges from +3 to −1 were calculated, in a supercell of 80 atoms whose images lie 9.6 Å apart. There, at one mean-value k-point, away from Γ, VASP relaxed 19 defect structures with PBEsol, and then, with r²SCAN, the best at each charge that the defect held. A relaxation stops, often at its first step in the second functional, once it is predicted to gain under 4 meV more in the first or 8 meV in the second, and that gain is counted. One that runs out of steps may have up to 50 meV left. The size correction (after Kumagai and Oba) uses a static permittivity of 8.5 to 9.5 by axis.", "The remaining notes are on the crystal's structure and ground state.", "The gap in r²SCAN is typically 20 to 30% too narrow, by our tests."], "caution": "Some of these results are doubtful; see the notes after them.", "structure": {"cell": {"a": 9.631, "b": 8.631, "c": 5.268, "beta": 105.91}, "sites": [["Ca", "4a", 0, 0.1866, 0], ["Al", "4a", 0.0081, 0.4107, 0.5208], ["Al", "4a", 0.2972, 0.402, 0.9695], ["Si", "4a", 0.2223, 0.0963, 0.5418], ["O", "4a", 0.1065, 0.4266, 0.8833], ["O", "4a", 0.1402, 0.2576, 0.4626], ["O", "4a", 0.1626, 0.0111, 0.7714], ["O", "4a", 0.3737, 0.4742, 0.7329], ["O", "4a", 0.3719, 0.2226, 0.0802], ["O", "4a", 0.3973, 0.0898, 0.634]], "relaxed_in": "r²SCAN", "starting_structure": "a calculated one from the Materials Project"}, "values": {"stable_charges": null, "transition_levels": null}, "ground_state": {"method": "r²SCAN", "program": "our DFT code", "energy_above_hull_meV_per_atom": 56, "magnetic_order": "none"}, "notes_on_the_results": {"notes": ["VASP then ran HSE06 on four of the defect's structures and on the perfect cell, with the atoms held. Those are the states that were stable in r²SCAN or might become so, and the hybrid hasn't tested any other charge. The valence-band top is the perfect cell's highest level, moved by r²SCAN's step from its k-point to the true top, and the gap of 6.6 eV is HSE06's by our DFT code.", "Its levels in HSE06 aren't settled, since not every run finished soundly.", "Counting from the valence-band top, the study from r²SCAN's energies, in the same gap, has (+1/0) at 0.11 eV; (0/−1) at 1.25 eV.", "These further numbers aren't settled. By HSE06's own states, at +1, 0 and −1, (+1/0) lies 0.43 eV above the valence-band top, and (0/−1) lies 1.05 eV above the valence-band top.", "The remaining notes are on the crystal's structure and ground state.", "Another structure of this formula, one from the Materials Project in space group C2, lies 36 meV per atom below the crystal."], "on_the_method": {"known_error": "Only two deep acceptors' levels were checked, which were 0.06 and 0.13 eV deeper than measured."}}, "run_times": {"this_property": ["Our DFT code, r²SCAN single point (20 atoms, 45 k-points): 17 s on 4 vCPUs (Intel Xeon).", "Our DFT code, HSE06 single point with band energies (20 atoms, 30 k-points, bands at 1 k-point): 30 s on 16 vCPUs (AMD EPYC).", "Our DFT code, r²SCAN single point with band energies (20 atoms, 90 k-points, bands at 4 k-points): 17 s on 4 vCPUs (Intel Xeon).", "Our DFT code, r²SCAN DFPT Γ-point phonons, permittivity and Born charges with their ground state (20 atoms, 45 k-points, further k-points of its own for the field's response): 30 s on 16 vCPUs (AMD EPYC).", "pydefect, finite-size charge corrections, 23 runs: 2 to 3 s each on 4 vCPUs, summing to 50 s.", "Its runs, timed or not, include those on the perfect crystal, and the semilocal search for the defect's structures."]}}